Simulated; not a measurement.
{"formula": "CdZn7Se8", "space_group": "F-43m", "property": "barrier to an ion's migration", "of": {"ion": "Zn", "charge": 2, "mechanism": "vacancy", "path": "the easiest"}, "method": {"name": "HSE06 in a supercell, on paths from nudged elastic bands in the learned potential PET-MAD", "program": "The DFT code, with UPET 0.3.1 and ASE 3.30 for the paths", "known_error": "In our tests on 21 barriers of charged defects in insulators, nearly all of them vacancies, HSE06 missed the measured one by 0.16 eV on average and was too low in 17, where r²SCAN missed by 0.13 eV."}, "notes": ["The barrier is the least energy, above the lowest form of one isolated vacancy, at which the hops that were found join into an endless path. The energy to make the vacancy, its binding to other defects, and zero-point motion are left out.", "The supercell has 64 atoms and repeats every 11.5 Å, with the crystal's lattice held. The vacancy is made by removing Zn²⁺, against a uniform background charge, so no polaron goes with it. The lattice is r²SCAN's, and HSE06's own could give another barrier. The potential has no notion of charge, so its own energies may be those of another charge.", "The potential's own values and the size corrections come from structures that the learned potential PET-MAD relaxed and DFT didn't. The potential was trained on r²SCAN, and has no notion of charge.", "Each energy has its own size correction, for the strain between the defect and its periodic copies, which the potential finds in a cell of 256 atoms. By a sum over point charges, the charge's interaction with its copies makes the barrier too high by about 0.5 eV divided by the static permittivity, which wasn't calculated.", "HSE06 samples the supercell's whole zone with one special k-point.", "An element's sites are numbered in the order in which the structure lists them.", "Fixed settings of the search for hops, unless a run says otherwise: BFGS relaxes the defect's forms to 0.015 eV/Å or for 150 steps, whichever comes first. A band starts with 5 to 9 images between its ends, and has springs of 1 eV/Å² and the improved tangent. FIRE moves it to 0.3 eV/Å or for 25 steps, and then, with its top image climbing and looser limits for the others, to 0.04 eV/Å or for 80 steps. A band that passes a resting place is split there. A top image that hasn't settled is then moved on its own, by BFGS. A hop is given up if its ends relax to other places, if over 0.12 eV/Å is left on its top image, or if an atom jumps over 2.2 Å between images. In a larger cell BFGS relaxes each form and saddle to 0.01 eV/Å or for 110 steps, with a saddle kept from moving along its band. Any band still running 120 minutes into the search is stopped, and so is any relaxation at 180 minutes.", "Fixed settings of DFT's correction of a hop: it takes up to 10 quasi-Newton steps, which start from the potential's force constants and move no atom over 0.2 Å. They end once the next is predicted to change the energy by under 0.02 eV, or 0.06 after the last that is allowed, and that change is added. A saddle whose first forces reach 0.15 eV/Å (rms) is also tested by a step off it, if any step is left. HSE06 takes its own such steps after the semilocal functional's, from that one's geometry and force constants wherever it has settled the cell.", "The remaining notes are on the crystal's structure and ground state.", "The gap in r²SCAN is typically 20 to 30% too narrow, by our tests."], "caution": "Some of these results are doubtful; see the notes after them.", "structure": {"cell": {"a": 11.452}, "sites": [["Cd", "4a", 0, 0, 0], ["Zn", "4b", 0.5, 0.5, 0.5], ["Zn", "24g", 0.0007, 0.25, 0.25], ["Se", "16e", 0.3749, 0.3749, 0.3749], ["Se", "16e", 0.8692, 0.8692, 0.8692]], "relaxed_in": "r²SCAN", "starting_structure": "an ordered model of a disordered alloy, made by putting other elements into a structure from the Materials Project or the Crystallography Open Database and relaxing it with the learned potential PET-OMat"}, "values": {"barrier_eV": 1.21, "path_crosses_the_crystal": "in all three directions", "hops_calculated_in_DFT": [{"between": "Zn1 and Zn2", "length_Å": 4.05, "direction": "along ⟨110⟩", "saddle_above_the_lowest_form_eV": 1.21}, {"between": "Zn2 and Zn2", "length_Å": 4.06, "direction": "along ⟨110⟩", "saddle_above_the_lowest_form_eV": 1.28}, {"between": "Zn2 and Zn2", "length_Å": 4.04, "direction": "along ⟨110⟩", "saddle_above_the_lowest_form_eV": 1.43}], "energy_above_the_lowest_form_eV": {"Zn1": 0.0, "Zn2": 0.03}, "neighbours_of_the_moving_ion": {"at_the_limiting_saddle": "2 Se at 2.35 to 2.72 Å, 3 more Se at 2.76 to 2.83 Å and 2 Zn at 3.16 to 3.21 Å", "nearest_other_atom_there": "Se at 3.63 Å", "nearest_Se_there_had_they_not_moved": "2.09 to 2.91 Å", "nearest_Se_when_it_is_on_its_lattice_site": "4 at 2.46 Å"}, "size_correction_in_the_barrier_eV": -0.04, "by_the_learned_potential_alone": {"barrier_eV": 1.28, "energies_along_the_limiting_hop_without_size_correction_eV": [0.01, 0.23, 0.68, 1.13, 1.32, 1.1, 0.66, 0.23, 0.0], "limiting_hop_bows_by_Å": 0.7}}, "ground_state": {"method": "r²SCAN", "program": "dft", "energy_above_hull_meV_per_atom": 12, "magnetic_order": "none"}, "notes_on_the_results": {"notes": ["As the potential relaxes it, without DFT, the vacancy is lowest at Zn1. It is 0.01 eV higher at Zn2.", "For comparison, r²SCAN by the DFT code puts the limiting saddle 1.22 eV above the same form of the vacancy, with the same correction for the cell's size, where HSE06 has 1.21. The semilocal functional's forces were already small for the vacancy and the saddle, which it left as the potential had relaxed them.", "On the vacancy as the potential had relaxed it, HSE06 found forces of 0.08 eV/Å (rms), and took 1 step, which moved atoms by up to 0.04 Å. On the saddle as the potential had relaxed it, HSE06 found forces of 0.08 eV/Å (rms), and took 1 step, which moved atoms by up to 0.03 Å.", "In the supercell the potential has 1.32 eV for the saddle that limits its own easiest path, and on the same structures, with no atom moved, a second potential, PET-OMat, has 1.21 eV.", "The search follows a limited number of forms and hops, and can miss a lower path. Of 6 candidate hops, 4 were followed to a saddle."]}, "run_times": {"this_property": ["HSE06 single point, 11 runs: from 23 s (16 atoms, 16 k-points) to 2.0 min (63 atoms, 1 k-point, charged cell) on 16 vCPUs (AMD EPYC), summing to 16 min.", "r²SCAN single point, 6 runs: from 8 s (16 atoms, 16 k-points) to 38 s (63 atoms, 1 k-point, charged cell) on 4 vCPUs (AMD EPYC), summing to 3.0 min.", "The learned potential PET-MAD, relaxations and nudged elastic bands for a vacancy's hops (63 atoms, at least 4 paths, minima and saddles relaxed again with 255 atoms): 2.3 min on 16 vCPUs (AMD EPYC).", "The learned potential PET-MAD, finite-difference Hessian to precondition DFT's steps, 5 runs (63 atoms): 34 to 38 s each on 4 vCPUs (Intel Xeon), summing to 3.0 min.", "Together these used 5.2 vCPU-hours."]}}